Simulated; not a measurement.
{"formula": "C13H10N4O", "space_group": "P-1", "property": "refractive index and optical absorption", "method": {"name": "r²SCAN+rVV10 by independent particles, moved to HSE06's gap, without excitons, local fields, phonons or spin–orbit coupling", "program": "dft", "known_error": "In our tests on three crystals of molecules or rare-gas atoms the refractive index was 6 to 9% too high, partly because their relaxed cells are denser than the measured ones."}, "notes": ["Local fields, which are strong in a molecule or a molecular ion, would lower the index most along its bonds, and can halve the birefringence, though they hardly changed a carbonate's.", "The onsets rest on HSE06's gap, which is too narrow in such crystals, and leave out excitons, which lower a real edge and so take back much of that error, or reverse it. In our two tests, that gap lay 0.3 and 0.4 eV above the measured edge of absorption.", "Coordinates of k are in the reciprocal axes of the conventional cell.", "The remaining notes are on the crystal's structure and ground state.", "In a crystal of molecules, the gap in r²SCAN+rVV10 was typically 35 to 45% narrower than by G₀W₀ in our tests."], "structure": {"cell": {"a": 6.817, "b": 8.014, "c": 9.645, "alpha": 86.42, "beta": 78.78, "gamma": 90.27}, "sites": [["C", "2i", 0.0513, 0.3404, 0.2118], ["C", "2i", 0.0555, 0.2742, 0.3553], ["C", "2i", 0.0983, 0.7011, 0.5303], ["C", "2i", 0.1303, 0.5569, 0.8026], ["C", "2i", 0.1464, 0.1583, 0.5501], ["C", "2i", 0.1595, 0.7836, 0.2717], ["C", "2i", 0.2083, 0.1852, 0.4059], ["C", "2i", 0.2217, 0.9198, 0.0562], ["C", "2i", 0.263, 0.092, 0.6445], ["C", "2i", 0.2895, 0.6194, 0.5423], ["C", "2i", 0.317, 0.6172, 0.6962], ["C", "2i", 0.3791, 0.8137, 0.0138], ["C", "2i", 0.4127, 0.6895, 0.1124], ["H", "2i", 0.094, 0.4265, 0.7871], ["H", "2i", 0.1519, 0.558, 0.9117], ["H", "2i", 0.1851, 0.02, 0.985], ["H", "2i", 0.288, 0.4923, 0.5061], ["H", "2i", 0.3483, 0.1452, 0.3455], ["H", "2i", 0.352, 0.7446, 0.7188], ["H", "2i", 0.4144, 0.6844, 0.4709], ["H", "2i", 0.4451, 0.5403, 0.7083], ["H", "2i", 0.473, 0.8277, 0.9098], ["H", "2i", 0.4672, 0.3983, 0.9138], ["O", "2i", 0.1869, 0.3184, 0.1114], ["N", "2i", 0.0432, 0.7711, 0.4106], ["N", "2i", 0.1106, 0.9063, 0.1868], ["N", "2i", 0.301, 0.6713, 0.2427], ["N", "2i", 0.3792, 0.0421, 0.7096]], "relaxed_in": "r²SCAN+rVV10", "starting_structure": "a measured one from the Crystallography Open Database"}, "values": {"refractive_index_at_long_wavelengths": 1.83, "electronic_permittivity": 3.36, "refractive_index_at_589_nm": 1.89, "refractive_index_at_589_nm_by_polarisation": {"at 35° from b": 1.56, "at 34° from a": 1.96, "at 22° from c": 2.1}, "birefringence_at_long_wavelengths": 0.473, "birefringence_at_589_nm": 0.544, "abbe_number": 19, "onset_of_direct_absorption_at_1_per_μm_eV": 4.2, "onset_above_band_gap_eV": 0.16, "onset_of_direct_absorption_at_10_per_μm_eV": 4.38, "direct_absorption_at_589_nm_per_μm": 0, "efficiency_of_an_ideal_solar_cell_0.5_μm_thick_by_direct_absorption_percent": 0.0}, "ground_state": {"method": "r²SCAN+rVV10", "program": "dft", "energy_above_hull_meV_per_atom": 247, "magnetic_order": "none"}, "notes_on_the_results": {"notes": ["Every transition is moved up by 0.92 eV, which makes the least direct gap 4.10 eV, as in HSE06. The band gap in HSE06 is 4.03 eV, and without phonons nothing is absorbed between the two.", "The transition across r²SCAN+rVV10's least direct gap, at the zone-boundary point k = (0.5, −0.5, 0), is forbidden or nearly so: its Kane energy 2|p|²/m is under 0.01 eV. The first transition at that point whose mean Kane energy is 1 eV or more lies 0.81 eV higher.", "Some polarisation reaches 1 per μm at 4.18 eV, and at 4.46 eV all of them do, a spread of 0.28 eV. The first polarisation lies at 42° from a and the last at 31° from b, 84° apart.", "Up to 11 eV, the mean ε₂, smoothed by 0.1 eV, has peaks of 6.2 at 5.0 eV, 2.4 at 6.8 eV, 2.2 at 8.2 eV and 2.2 at 8.9 eV.", "The remaining notes are on the crystal's structure and ground state.", "Its volume ends 5% smaller than in the measured structure from which it began. The calculation leaves out thermal and zero-point expansion."]}, "run_times": {"this_property": ["HSE06 single point with band energies (56 atoms, 12 k-points, bands at 6 k-points): 32 s on 16 vCPUs (Intel Xeon).", "r²SCAN+rVV10 single point with independent-particle optics (56 atoms, 36 k-points, 218 bands, k·p interpolation between the k-points): 24 s on 16 vCPUs (AMD EPYC).", "r²SCAN+rVV10 single point with independent-particle optics (56 atoms, 36 k-points, 1 k-point for the optics, 77 empty bands): 36 s on 16 vCPUs (Intel Xeon).", "Together these used 25 vCPU-minutes."]}}